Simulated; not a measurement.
{"subject": "A step of wet etching: the Si–N bond of Si(NH₂)₃–NH₂, attacked in water by water, helped by ethylenediamine, with 3 further water molecules", "context": "The cluster is a free molecule that stands for one site of silicon nitride, with no lattice to hold it. The etchant is met in amine etchants and strippers. Clusters and etchants are crossed systematically, so this needn't be a workable etch, and one step's rate isn't a film's etch rate.", "cluster_smiles": "N[Si:1](N)(N)[NH2:2]", "etchant_smiles": "[OH2:3].NCCN", "numbered_atoms": "1 is the centre, 2 leaves it, and 3 or an atom like it attacks. Protons on N, O, S and halogens are free to move, so the names are of the starting forms.", "total_charge": 0, "method": {"search": "A learned potential (OrbMol-v2), with a correction for the solvent that we fitted to DFT, searched at random for the complexes, intermediates and saddles, with protons passing directly or by way of the other molecules. It kept only paths on which the named etchant breaks the named bond, though a water may bind the centre too, and which leave the cluster's other bonds whole. So an attack by another of the molecules, on another bond or on a capping group may be faster. Most of that search ran on a quicker network that we taught to copy the potential, which then refined the lowest. All structures are closed shells, so no path by way of radicals, or of the solid's own electrons and holes, was searched.", "structures_and_vibrations": "B3LYP-D4 in PySCF, in a C-PCM continuum of water with SMD's radii (but at least 2 Å for metals), then converged the lowest candidates, followed each saddle downhill to both its ends by relaxations in short steps, and gave the vibrations, by differences of its forces. Its basis is def2-SVP on H to F, and def2-TZVP on heavier atoms without the main groups' f functions, with diffuse functions on N, chalcogens and halogens. Every structure, vibration and energy here is from DFT or beyond. ", "energies": "Final energies are single points by PySCF, in the def2-TZVPD basis with density fitting, in SMD's continuum of water at 25 °C, with SMD18's radii for Br and I and at least 2 Å for each metal. Elements past Kr have def2's scalar-relativistic core potentials, and there is no other relativity, no spin–orbit coupling and no counterpoise correction. The second continuum is C-PCM, with 1.2 times the van der Waals radii (1.32 Å for H, and at least 2.4 Å for metals) and no surface tensions. The values in a vacuum are on the same structures. There most ions with two or more negative charges don't bind their last electrons, which only the basis holds in. CCSD(T) is a composite estimate of its basis limit in a vacuum, with ωB97M-V's solvation energy added: Hartree–Fock in quadruple zeta, MP2's correlation extrapolated from triple and quadruple zeta (both by PySCF), and Psi4's DLPNO-CCSD(T) less its local MP2 in triple zeta, with its normal cut-offs, but for a tight one on pairs and looser ones on triples. The bases are jun-cc-pV(n+d)Z for H, B to F and Al to Cl, cc-pwCVnZ for the d block, and aug-cc-pwCVnZ less its highest diffuse shell for the heavier p block, with core potentials from Cu on. The d block's outer cores and the heavier p block's d shells are correlated, and other cores are frozen. On 14 small reactions of ours, the local approximation was 0.014 eV (0.6% of their mean size) from canonical CCSD(T) on average, and at most 0.04 eV (3%), and bound every complex a little too weakly.", "charges_and_bond_orders": "Charges, Wiberg's bond orders (both in intrinsic atomic orbitals) and frontier levels are ωB97M-V's in SMD. Atoms are numbered by their lines in that point's own structure, and angles are in degrees.", "free_energies": "A free energy adds to each method's energy the zero-point and thermal terms of a rigid rotor and harmonic oscillator, with Grimme's free-rotor entropy for soft modes, at 1 mol/L. Each state is the lowest arrangement that was found for it, with no symmetry number or entropy of conformers, so values are for one bond. Changes of conformer and of hydrogen bonds, the moves of protons away from an intermediate's centre or within the reactants' and products' complexes, and a metal's uptake of water are all taken to be fast.", "barriers_and_rates": "The barrier is the largest rise in free energy along the path, from the separate reactants, their complex, or any intermediate that is reached before that rise's top. B3LYP-D4, with estimated thermal terms, judges which minima off the path are so reached. But where such a minimum seemed deep enough to raise the barrier, and its way in lay within about 30 kJ/mol of that top, ωB97M-V at 25 °C settles it for all methods. Every method's barrier is along the path that is lowest by ωB97M-V, which needn't be its own lowest. Rates are Eyring's, with no tunnelling or recrossing. The continuum is that of pure water at 25 °C at every temperature, which is a rough stand-in for a hot or concentrated bath, and its own entropy is counted in the energy. Bringing molecules together costs a gas's entropy here, so a barrier from the separate reactants probably grows too fast with temperature, by roughly 15 kJ/mol in 100 K, and these rates give no reliable activation energy."}, "known_errors": "These calculations missed their check against measurements, in every method. On 31 measured rates of molecules in water, ωB97M-V's barriers are 13 kJ/mol (17%) off on average, which is over a hundredfold in rate. It orders 49 of 53 clearly different pairs of molecules' rates rightly, but its differences are about as far off as the measured ones are large. Against 19 etch rates of Si, Ge and their compounds, each taken as one site's barrier, it's 27 kJ/mol (30%) off, and orders only 16 of 21 clear pairs rightly, so it doesn't predict selectivities. Its 22 activation energies are 30 kJ/mol (51%) too low on average. No molecule tested an oxidation, fluoride's attack on Si, or any bond of Si or Ge but Si–O, and nothing tested HfO₂, ZrO₂, a low-k film or any III–V compound but AlN. For Si–N bonds, ωB97M-V's barriers are 38 kJ/mol (40%) too low on average against six etch rates of silicon nitride, and they wrongly make it faster than silica in dilute HF. Water's own path also runs in such a bath, so a barrier above water's doesn't mean that this etchant slows the step. In our own tests, three new searches in place of the one, with an earlier and less thorough way of following them up, moved 102 barriers by 4 kJ/mol (6%) on average, 13 of them by over 10, and by at most 26. Converging and vibrating the structures again in a triple-zeta basis on every atom moved 21 smaller cases' barriers by 1.2 kJ/mol (1.4%) on average, and by at most 4. The forces leave out the grid's response. Adding it, on a finer grid, moved 34 structures' free energies by 0.3 kJ/mol on average (0.4% of a typical barrier), and by at most 3.", "separate_reactants": {"about": "The zero of every level is the cluster alone at 1 mol/L, and the etchant together with its waters at 1 mol/L, each in the continuum.", "cluster": {"centre": "Si2", "centre's_charge": 1.73, "centre's_neighbours": [{"atoms": "Si2–N5", "group": "NH₂, which leaves", "length_ang": 1.724, "bond_order": 0.8, "charge": -1.06, "hydrogen_bonds_accepted": 0}, {"atoms": "Si2–N1", "group": "NH₂", "length_ang": 1.724, "bond_order": 0.8, "charge": -1.06, "hydrogen_bonds_accepted": 0, "angle_from_the_leaving_atom": 103}, {"atoms": "Si2–N3", "group": "NH₂", "length_ang": 1.724, "bond_order": 0.8, "charge": -1.06, "hydrogen_bonds_accepted": 0, "angle_from_the_leaving_atom": 103}, {"atoms": "Si2–N4", "group": "NH₂", "length_ang": 1.724, "bond_order": 0.8, "charge": -1.06, "hydrogen_bonds_accepted": 0, "angle_from_the_leaving_atom": 123}], "highest_filled_eV": -9.204, "lowest_empty_eV": 0.841}, "etchant_with_its_waters": {"molecules": "C₂H₈N₂ + 4 H₂O", "highest_filled_eV": -9.673}}, "mechanism": "associative: the centre takes a new group, and the bond breaks afterwards", "lowest_path_found": [{"point": "the reactants' complex", "molecules": "SiH₈N₄ + C₂H₈N₂ + 4 H₂O", "free_energy_at_25_C_kJ_per_mol": {"ωB97M-V": 13.4, "PBE0-D3(BJ)": 5.1, "r²SCAN-D4": 8.6, "LC-ωPBE-D3(BJ)": 8.6, "ωB97M-V in C-PCM": 30.9}, "energy_without_thermal_terms_by_ωB97M-V_kJ_per_mol": -48.4, "centre": "Si2", "centre's_charge": 1.74, "centre's_neighbours": [{"atoms": "Si2–N5", "group": "NH₂, which leaves", "length_ang": 1.73, "bond_order": 0.78, "charge": -1.02, "hydrogen_bonds_accepted": 1}, {"atoms": "Si2–N1", "group": "NH₂", "length_ang": 1.729, "bond_order": 0.78, "charge": -1.0, "hydrogen_bonds_accepted": 1, "angle_from_the_leaving_atom": 117}, {"atoms": "Si2–N3", "group": "NH₂", "length_ang": 1.728, "bond_order": 0.79, "charge": -1.02, "hydrogen_bonds_accepted": 1, "angle_from_the_leaving_atom": 108}, {"atoms": "Si2–N4", "group": "NH₂", "length_ang": 1.73, "bond_order": 0.79, "charge": -1.02, "hydrogen_bonds_accepted": 1, "angle_from_the_leaving_atom": 104}]}, {"point": "saddle 1", "what": "Between the two ends of its descents, Si2–O12 forms and H34 moves from O12 to N10.", "unstable_mode_per_cm": "733i", "that_mode_mostly_changes": ["N10–H34", "O12–H34"], "free_energy_at_25_C_kJ_per_mol": {"ωB97M-V": 60.7, "PBE0-D3(BJ)": 51.0, "r²SCAN-D4": 43.6, "LC-ωPBE-D3(BJ)": 57.2, "ωB97M-V in C-PCM": 68.0}, "energy_without_thermal_terms_by_ωB97M-V_kJ_per_mol": -9.6, "centre": "Si2", "centre's_charge": 1.69, "centre's_neighbours": [{"atoms": "Si2–N5", "group": "NH₂, which leaves", "length_ang": 1.771, "bond_order": 0.71, "charge": -1.0, "hydrogen_bonds_accepted": 1}, {"atoms": "Si2–N1", "group": "NH₂", "length_ang": 1.768, "bond_order": 0.71, "charge": -1.0, "hydrogen_bonds_accepted": 1, "angle_from_the_leaving_atom": 118}, {"atoms": "Si2–N3", "group": "NH₂", "length_ang": 1.824, "bond_order": 0.64, "charge": -1.0, "hydrogen_bonds_accepted": 1, "angle_from_the_leaving_atom": 93}, {"atoms": "Si2–N4", "group": "NH₂", "length_ang": 1.745, "bond_order": 0.79, "charge": -1.05, "hydrogen_bonds_accepted": 0, "angle_from_the_leaving_atom": 119}, {"atoms": "Si2–O12", "group": "OH₂", "length_ang": 2.009, "bond_order": 0.35, "charge": -0.8, "hydrogen_bonds_accepted": 0, "angle_from_the_leaving_atom": 86}], "other_changing_bonds": [{"atoms": "N10–H34", "length_ang": 1.321, "bond_order": 0.41}, {"atoms": "O12–H34", "length_ang": 1.188, "bond_order": 0.45}]}, {"point": "intermediate 1", "what": "an adduct", "molecules": "SiH₉N₄O⁻ + C₂H₉N₂⁺ + 3 H₂O", "free_energy_at_25_C_kJ_per_mol": {"ωB97M-V": 60.6, "PBE0-D3(BJ)": 50.7, "r²SCAN-D4": 45.7, "LC-ωPBE-D3(BJ)": 58.4, "ωB97M-V in C-PCM": 63.0}, "energy_without_thermal_terms_by_ωB97M-V_kJ_per_mol": -16.7, "centre": "Si2", "centre's_charge": 1.7, "centre's_neighbours": [{"atoms": "Si2–N5", "group": "NH₂, which leaves", "length_ang": 1.878, "bond_order": 0.57, "charge": -0.98, "hydrogen_bonds_accepted": 1}, {"atoms": "Si2–N1", "group": "NH₂", "length_ang": 1.79, "bond_order": 0.67, "charge": -0.99, "hydrogen_bonds_accepted": 1, "angle_from_the_leaving_atom": 89}, {"atoms": "Si2–N3", "group": "NH₂", "length_ang": 1.786, "bond_order": 0.69, "charge": -1.0, "hydrogen_bonds_accepted": 1, "angle_from_the_leaving_atom": 90}, {"atoms": "Si2–N4", "group": "NH₂", "length_ang": 1.753, "bond_order": 0.78, "charge": -1.05, "hydrogen_bonds_accepted": 0, "angle_from_the_leaving_atom": 94}, {"atoms": "Si2–O11", "group": "OH", "length_ang": 1.833, "bond_order": 0.49, "charge": -0.93, "hydrogen_bonds_accepted": 1, "angle_from_the_leaving_atom": 174}]}, {"point": "saddle 2", "what": "Between the two ends of its descents, H23 moves from O6 to N5.", "unstable_mode_per_cm": "1012i", "that_mode_mostly_changes": ["N5–H23", "O6–H23"], "free_energy_at_25_C_kJ_per_mol": {"ωB97M-V": 60.8, "PBE0-D3(BJ)": 47.3, "r²SCAN-D4": 40.0, "LC-ωPBE-D3(BJ)": 55.2, "ωB97M-V in C-PCM": 65.9}, "energy_without_thermal_terms_by_ωB97M-V_kJ_per_mol": -9.4, "centre": "Si2", "centre's_charge": 1.7, "centre's_neighbours": [{"atoms": "Si2–N5", "group": "NH₂, which leaves", "length_ang": 1.92, "bond_order": 0.52, "charge": -0.9, "hydrogen_bonds_accepted": 1}, {"atoms": "Si2–N1", "group": "NH₂", "length_ang": 1.778, "bond_order": 0.69, "charge": -1.0, "hydrogen_bonds_accepted": 1, "angle_from_the_leaving_atom": 88}, {"atoms": "Si2–N3", "group": "NH₂", "length_ang": 1.787, "bond_order": 0.69, "charge": -1.0, "hydrogen_bonds_accepted": 1, "angle_from_the_leaving_atom": 89}, {"atoms": "Si2–N4", "group": "NH₂", "length_ang": 1.747, "bond_order": 0.78, "charge": -1.05, "hydrogen_bonds_accepted": 0, "angle_from_the_leaving_atom": 93}, {"atoms": "Si2–O11", "group": "OH", "length_ang": 1.809, "bond_order": 0.52, "charge": -0.92, "hydrogen_bonds_accepted": 1, "angle_from_the_leaving_atom": 174}], "other_changing_bonds": [{"atoms": "N5–H23", "length_ang": 1.338, "bond_order": 0.41}, {"atoms": "O6–H23", "length_ang": 1.193, "bond_order": 0.46}]}, {"point": "intermediate 2", "what": "an adduct", "molecules": "SiH₁₀N₄O + C₂H₈N₂ + 3 H₂O", "free_energy_at_25_C_kJ_per_mol": {"ωB97M-V": 8.2, "PBE0-D3(BJ)": 7.0, "r²SCAN-D4": 0.9, "LC-ωPBE-D3(BJ)": 7.0, "ωB97M-V in C-PCM": 18.4}, "energy_without_thermal_terms_by_ωB97M-V_kJ_per_mol": -63.7, "centre": "Si2", "centre's_charge": 1.71, "centre's_neighbours": [{"atoms": "Si2–N5", "group": "NH₃, which leaves", "length_ang": 2.132, "bond_order": 0.33, "charge": -0.77, "hydrogen_bonds_accepted": 0}, {"atoms": "Si2–N1", "group": "NH₂", "length_ang": 1.768, "bond_order": 0.71, "charge": -1.0, "hydrogen_bonds_accepted": 1, "angle_from_the_leaving_atom": 84}, {"atoms": "Si2–N3", "group": "NH₂", "length_ang": 1.814, "bond_order": 0.65, "charge": -0.99, "hydrogen_bonds_accepted": 1, "angle_from_the_leaving_atom": 177}, {"atoms": "Si2–N4", "group": "NH₂", "length_ang": 1.733, "bond_order": 0.8, "charge": -1.04, "hydrogen_bonds_accepted": 0, "angle_from_the_leaving_atom": 85}, {"atoms": "Si2–O6", "group": "OH", "length_ang": 1.678, "bond_order": 0.69, "charge": -0.92, "hydrogen_bonds_accepted": 1, "angle_from_the_leaving_atom": 82}]}, {"point": "saddle 3", "what": "Between the two ends of its descents, Si2–N5 breaks.", "unstable_mode_per_cm": "158i", "that_mode_mostly_changes": ["Si2–N5"], "free_energy_at_25_C_kJ_per_mol": {"ωB97M-V": 12.2, "PBE0-D3(BJ)": 13.0, "r²SCAN-D4": 6.7, "LC-ωPBE-D3(BJ)": 14.3, "ωB97M-V in C-PCM": 19.7}, "energy_without_thermal_terms_by_ωB97M-V_kJ_per_mol": -54.9, "centre": "Si2", "centre's_charge": 1.74, "centre's_neighbours": [{"atoms": "Si2–N5", "group": "NH₃, which leaves", "length_ang": 2.471, "bond_order": 0.2, "charge": -0.81, "hydrogen_bonds_accepted": 0}, {"atoms": "Si2–N1", "group": "NH₂", "length_ang": 1.75, "bond_order": 0.74, "charge": -1.01, "hydrogen_bonds_accepted": 1, "angle_from_the_leaving_atom": 81}, {"atoms": "Si2–N3", "group": "NH₂", "length_ang": 1.787, "bond_order": 0.69, "charge": -0.99, "hydrogen_bonds_accepted": 1, "angle_from_the_leaving_atom": 177}, {"atoms": "Si2–N4", "group": "NH₂", "length_ang": 1.726, "bond_order": 0.81, "charge": -1.04, "hydrogen_bonds_accepted": 0, "angle_from_the_leaving_atom": 81}, {"atoms": "Si2–O6", "group": "OH", "length_ang": 1.658, "bond_order": 0.72, "charge": -0.92, "hydrogen_bonds_accepted": 1, "angle_from_the_leaving_atom": 78}]}, {"point": "the products' complex", "molecules": "SiH₇N₃O + C₂H₈N₂ + NH₃ + 3 H₂O", "free_energy_at_25_C_kJ_per_mol": {"ωB97M-V": -32.0, "PBE0-D3(BJ)": -36.6, "r²SCAN-D4": -40.5, "LC-ωPBE-D3(BJ)": -31.6, "ωB97M-V in C-PCM": -24.4}, "energy_without_thermal_terms_by_ωB97M-V_kJ_per_mol": -92.0, "centre": "Si2", "centre's_charge": 1.79, "centre's_neighbours": [{"atoms": "Si2–N5", "group": "NH₃, which leaves", "length_ang": 4.596, "bond_order": 0, "charge": -0.83, "hydrogen_bonds_accepted": 1}, {"atoms": "Si2–N1", "group": "NH₂", "length_ang": 1.73, "bond_order": 0.77, "charge": -1.02, "hydrogen_bonds_accepted": 1}, {"atoms": "Si2–N3", "group": "NH₂", "length_ang": 1.706, "bond_order": 0.83, "charge": -1.05, "hydrogen_bonds_accepted": 0}, {"atoms": "Si2–N4", "group": "NH₂", "length_ang": 1.736, "bond_order": 0.76, "charge": -1.02, "hydrogen_bonds_accepted": 1}, {"atoms": "Si2–O13", "group": "OH", "length_ang": 1.646, "bond_order": 0.75, "charge": -0.94, "hydrogen_bonds_accepted": 0}], "imaginary_modes_counted_as_real_per_cm": ["31i"]}], "barrier": {"at_25_C_kJ_per_mol": {"ωB97M-V": 60.8, "PBE0-D3(BJ)": 51.0, "r²SCAN-D4": 45.7, "LC-ωPBE-D3(BJ)": 58.4, "ωB97M-V in C-PCM": 68.0}, "range_over_the_methods_kJ_per_mol": 22.3, "that_range_as_percent_of_ωB97M-V's_barrier": 37, "by_ωB97M-V_it_runs": "from the separate reactants to saddle 2", "its_parts_by_ωB97M-V_kJ_per_mol": {"energy_in_a_vacuum": -21.2, "the_continuum": 11.8, "zero_point_energy": 11.1, "thermal_enthalpy": -7.1, "minus_T_times_entropy": 66.2}, "the_same_rise_by_the_structures'_B3LYP-D4_kJ_per_mol": 61.7}, "rates": [{"celsius": 25, "barrier_by_ωB97M-V_kJ_per_mol": 60.8, "log10_of_the_rate_per_second_with_1_mol_per_L_of_etchant": {"ωB97M-V": 2.1, "PBE0-D3(BJ)": 3.9, "r²SCAN-D4": 4.8, "LC-ωPBE-D3(BJ)": 2.6, "ωB97M-V in C-PCM": 0.9}, "log10_of_the_dilute_rate_constant_from_the_separate_reactants_by_ωB97M-V_L_per_mol_s": 2.1}, {"celsius": 80, "barrier_by_ωB97M-V_kJ_per_mol": 73.1, "log10_of_the_rate_per_second_with_1_mol_per_L_of_etchant": {"ωB97M-V": 2.1, "PBE0-D3(BJ)": 3.5, "r²SCAN-D4": 4.4, "LC-ωPBE-D3(BJ)": 2.5, "ωB97M-V in C-PCM": 1.0}}], "net_reaction": {"about": "That bond's reaction with the neutral reagent, between separate molecules in the continuum with no explicit water, each at 1 mol/L but for water, which is pure. Against eight measured equilibria, ωB97M-V's net reactions are 28 kJ/mol (109%) too favourable for the four in which HF replaces a borate's OH, and 6 (47%) off on average for the rest.", "smiles": "N[Si](N)(N)N + O >> N + N[Si](N)(N)O", "free_energy_at_25_C_kJ_per_mol": {"ωB97M-V": -51.2, "PBE0-D3(BJ)": -48.8, "r²SCAN-D4": -53.6, "LC-ωPBE-D3(BJ)": -48.7, "CCSD(T)": -50.5, "ωB97M-V in C-PCM": -54.9}, "energy_without_thermal_terms_by_ωB97M-V_kJ_per_mol": -41.9}, "other_saddles_or_held_points": {"about": "These are the structures' own B3LYP-D4 energies, with no thermal terms, above the reactants' complex. None is on the paths above.", "list": [{"between": ["intermediate 1", "an adduct"], "is_a_saddle": true, "energy_kJ_per_mol": 49.9, "changing_bonds_ang": ["N–H 1.33", "N–H 1.27"]}]}, "starts_in_the_search": 9505, "series": ["Si–NH₂, with NH₂ or OH on the centre, in which what changes is the number of OH groups on the centre", "Si–NH₂, with NH₂ or F on the centre, in which what changes is the number of F groups on the centre", "Si–NH₂, with NH₂ or NHSiH₃ on the centre, in which what changes is the number of NHSiH₃ groups on the centre", "Si(NH₂)₃ bound to N, in which what changes is the group that leaves", "Si(NH₂)₃–NH₂ with each etchant"], "structures_ang": {"the separate cluster": ["N -1.198 -1.166 0.421", "Si 0.000 -0.001 -0.001", "N 0.064 1.573 0.702", "N -0.334 0.322 -1.661", "N 1.466 -0.730 0.536", "H -1.166 -1.616 1.333", "H -2.162 -1.032 0.125", "H -0.646 2.262 0.464", "H 0.356 1.682 1.670", "H -0.529 -0.448 -2.296", "H 0.169 1.063 -2.143", "H 2.333 -0.197 0.517", "H 1.647 -1.711 0.332"], "the reactants' complex": ["N 0.287 0.043 1.315", "Si -1.209 0.904 1.222", "N -2.322 -0.183 1.975", "N -0.834 2.455 1.890", "N -1.818 1.271 -0.355", "O -2.343 -2.559 0.241", "N -0.532 -1.761 -1.717", "C 0.766 -2.423 -1.558", "C 1.930 -1.802 -2.330", "N 2.256 -0.453 -1.840", "O 1.303 3.412 0.144", "O 0.548 1.737 -1.987", "O 1.095 0.024 4.040", "H 0.266 -0.950 1.084", "H 1.093 0.468 0.857", "H -3.308 0.082 1.978", "H -2.075 -0.560 2.890", "H -1.555 3.176 1.850", "H -0.407 2.468 2.817", "H -2.447 0.600 -0.794", "H -2.170 2.215 -0.517", "H -1.710 -2.291 -0.488", "H -2.357 -1.783 0.847", "H -0.442 -0.760 -1.539", "H -0.855 -1.847 -2.683", "H 0.657 -3.473 -1.872", "H 1.019 -2.443 -0.484", "H 2.796 -2.488 -2.258", "H 1.664 -1.727 -3.398", "H 2.568 -0.505 -0.867", "H 3.049 -0.079 -2.365", "H 0.593 3.141 0.773", "H 1.123 2.861 -0.653", "H 1.110 0.908 -1.934", "H -0.281 1.518 -1.499", "H 0.830 0.039 3.082", "H 1.710 0.766 4.133"], "saddle 1": ["N -0.616 1.468 0.594", "Si -0.101 0.500 1.982", "N -1.678 0.720 2.874", "N 0.966 1.159 3.195", "N -0.303 -1.256 1.879", "O -3.755 -0.410 1.447", "N 0.501 0.575 -3.462", "C 1.816 0.597 -2.805", "C 2.200 -0.772 -2.262", "N 1.318 -1.206 -1.159", "O -1.998 -2.022 -0.215", "O 1.558 0.231 0.883", "O -1.657 0.274 -1.710", "H 0.129 1.982 0.126", "H -1.376 2.117 0.791", "H -1.906 1.698 3.063", "H -1.705 0.247 3.780", "H 1.903 1.485 2.975", "H 0.568 1.686 3.968", "H 0.545 -1.813 1.796", "H -0.878 -1.661 2.617", "H -3.288 -1.016 0.837", "H -3.006 0.022 1.968", "H 0.293 1.498 -3.849", "H 0.518 -0.065 -4.260", "H 1.778 1.326 -1.979", "H 2.621 0.922 -3.489", "H 2.185 -1.514 -3.079", "H 3.228 -0.729 -1.872", "H 1.549 -2.162 -0.876", "H 0.339 -1.227 -1.457", "H -1.906 -1.293 -0.872", "H -1.345 -1.769 0.499", "H 1.430 -0.443 -0.087", "H 2.272 -0.178 1.394", "H -0.905 0.346 -2.363", "H -1.295 0.683 -0.872"], "intermediate 1": ["N -0.249 -1.183 -0.835", "Si -0.574 0.081 -2.059", "N -0.544 1.798 -1.568", "N -0.820 -0.339 -3.743", "N -2.399 -0.011 -1.626", "O -2.970 0.805 0.854", "N 2.439 -0.743 2.215", "C 1.275 -1.566 2.564", "C 0.025 -0.732 2.806", "N -0.335 0.101 1.636", "O 1.231 0.254 -2.327", "O 2.836 0.723 -0.166", "O 0.897 2.557 0.684", "H 0.635 -1.682 -0.922", "H -0.991 -1.866 -0.682", "H -1.454 2.256 -1.537", "H 0.076 2.370 -2.141", "H -0.052 -0.541 -4.377", "H -1.691 -0.751 -4.066", "H -2.784 -0.952 -1.742", "H -2.964 0.581 -2.240", "H -3.740 0.298 1.146", "H -2.767 0.469 -0.109", "H 3.264 -1.340 2.131", "H 2.647 -0.089 2.975", "H 1.091 -2.271 1.737", "H 1.439 -2.173 3.474", "H -0.818 -1.404 3.018", "H 0.157 -0.070 3.676", "H -0.227 -0.428 0.705", "H 0.232 0.963 1.551", "H -1.332 0.398 1.642", "H 1.612 -0.532 -2.742", "H 2.600 0.148 0.610", "H 2.221 0.488 -0.912", "H 0.307 2.306 -0.089", "H 1.726 2.077 0.459"], "saddle 2": ["N -0.158 -1.309 -0.757", "Si -0.427 -0.143 -2.071", "N -0.452 1.605 -1.699", "N -0.673 -0.698 -3.709", "N -2.304 -0.211 -1.675", "O -2.975 0.588 0.630", "N 2.256 -0.668 2.473", "C 1.048 -1.428 2.814", "C -0.193 -0.548 2.870", "N -0.428 0.174 1.599", "O 1.371 -0.096 -2.266", "O 2.840 0.533 -0.013", "O 0.952 2.527 0.535", "H 0.729 -1.810 -0.788", "H -0.903 -1.982 -0.585", "H -1.362 2.062 -1.748", "H 0.196 2.157 -2.263", "H 0.081 -0.701 -4.390", "H -1.583 -0.676 -4.159", "H -2.677 -1.160 -1.766", "H -2.844 0.346 -2.343", "H -3.300 1.494 0.531", "H -2.657 0.228 -0.462", "H 3.070 -1.285 2.515", "H 2.424 0.059 3.174", "H 0.907 -2.210 2.051", "H 1.128 -1.941 3.790", "H -1.070 -1.178 3.072", "H -0.116 0.193 3.680", "H -0.223 -0.432 0.742", "H 0.148 1.026 1.498", "H -1.431 0.454 1.451", "H 1.675 0.547 -2.921", "H 2.535 0.041 0.797", "H 2.281 0.236 -0.776", "H 1.758 1.978 0.400", "H 0.376 2.228 -0.228"], "intermediate 2": ["N 0.477 2.808 -1.203", "Si 0.547 1.546 0.033", "N 1.580 0.447 -0.975", "N 1.571 1.648 1.427", "N -0.755 2.833 1.125", "O -0.790 0.534 0.100", "N -0.818 -2.078 -0.647", "C 0.285 -2.954 -0.229", "C 0.717 -2.722 1.214", "N -0.379 -2.958 2.168", "O -1.881 -0.597 2.375", "O -1.575 2.132 -2.946", "O 0.320 -0.023 -3.390", "H 1.234 2.783 -1.886", "H 0.354 3.775 -0.904", "H 2.503 0.833 -1.183", "H 0.798 0.126 -2.514", "H -0.354 3.741 1.376", "H 2.511 1.265 1.401", "H -1.051 2.386 1.996", "H -1.608 3.021 0.593", "H 1.748 -0.466 -0.551", "H -0.691 -0.403 -0.258", "H -0.986 -2.188 -1.648", "H -1.685 -2.359 -0.184", "H 1.149 -2.751 -0.881", "H 0.031 -4.025 -0.359", "H 1.588 -3.376 1.410", "H 1.060 -1.682 1.338", "H -0.010 -2.970 3.121", "H -0.786 -3.885 2.016", "H -1.423 -1.479 2.292", "H -1.520 -0.085 1.615", "H -0.402 0.636 -3.363", "H -0.885 2.412 -2.270", "H -2.314 1.796 -2.417", "H 1.443 2.282 2.209"], "saddle 3": ["N 0.346 2.876 -1.049", "Si 0.548 1.508 0.024", "N 1.480 0.470 -1.092", "N 1.586 1.581 1.401", "N -0.842 2.948 1.474", "O -0.822 0.595 0.215", "N -1.036 -1.960 -0.568", "C 0.097 -2.865 -0.322", "C 0.712 -2.686 1.061", "N -0.259 -2.930 2.139", "O -1.668 -0.546 2.596", "O -1.610 2.030 -2.933", "O 0.035 -0.243 -3.317", "H 1.088 2.982 -1.742", "H 0.162 3.786 -0.635", "H 2.344 0.898 -1.431", "H 0.589 0.019 -2.511", "H -0.470 3.856 1.761", "H 2.562 1.320 1.283", "H -1.064 2.434 2.329", "H -1.732 3.126 1.004", "H 1.747 -0.432 -0.696", "H -0.818 -0.351 -0.160", "H -1.327 -2.029 -1.545", "H -1.844 -2.247 -0.012", "H 0.874 -2.652 -1.072", "H -0.193 -3.926 -0.451", "H 1.586 -3.361 1.125", "H 1.092 -1.657 1.171", "H 0.227 -2.976 3.037", "H -0.702 -3.845 2.016", "H -1.246 -1.435 2.434", "H -1.389 -0.022 1.811", "H 0.626 -0.126 -4.075", "H -1.007 2.404 -2.239", "H -1.143 1.204 -3.185", "H 1.472 2.254 2.152"], "the products' complex": ["N -1.840 0.073 2.926", "Si -1.664 0.910 1.423", "N -2.533 -0.002 0.274", "N -2.282 2.523 1.245", "N -0.589 0.105 -2.973", "O 0.966 1.524 -1.175", "N 1.533 -2.024 1.061", "C 1.348 -1.946 -0.393", "C 2.588 -1.556 -1.198", "N 3.073 -0.207 -0.863", "O -1.031 3.596 -1.114", "O -0.878 -2.608 2.334", "O -0.028 1.028 1.275", "H -2.788 -0.028 3.290", "H -1.224 0.356 3.689", "H -2.433 -1.013 0.234", "H -2.746 0.382 -0.644", "H -1.887 3.229 1.867", "H -3.297 2.630 1.238", "H -0.760 0.575 -3.864", "H -0.153 -0.793 -3.194", "H -1.506 -0.107 -2.572", "H 0.399 1.016 -1.830", "H 2.291 -2.669 1.294", "H 1.792 -1.113 1.446", "H 1.003 -2.930 -0.749", "H 0.535 -1.231 -0.593", "H 3.371 -2.325 -1.049", "H 2.324 -1.567 -2.269", "H 3.865 0.037 -1.459", "H 1.788 0.950 -1.068", "H -0.243 3.021 -1.167", "H -1.524 3.238 -0.334", "H -0.003 -2.422 1.885", "H -1.228 -1.715 2.564", "H 0.327 1.247 0.369", "H 3.432 -0.185 0.095"]}, "run_times": ["search by a learned potential (OrbMol-v2) plus a model of solvation (37 atoms): 1,095 s on 32 vCPUs (AMD EPYC).", "convergence of saddles, with the descents to their ends, by B3LYP-D4 in C-PCM water, in PySCF, 4 runs (37 atoms): 562 to 1,055 s each on 16 vCPUs (AMD EPYC).", "relaxation of the lowest candidates by B3LYP-D4 in C-PCM water, in PySCF, 5 runs (37 atoms): 65 to 731 s each on 16 vCPUs (AMD EPYC, Intel Xeon).", "vibrations by B3LYP-D4 in C-PCM water, in PySCF, 7 runs (37 atoms): 690 to 1,252 s each on 32 vCPUs (AMD EPYC, Intel Xeon).", "search by a learned potential (OrbMol-v2) plus a model of solvation, 3 runs (12 to 24 atoms): 99 to 1,442 s each on 16 vCPUs (AMD EPYC).", "relaxation of the lowest candidates by B3LYP-D4 in C-PCM water, in PySCF, 4 runs (3 to 13 atoms): 17 to 146 s each on 4 vCPUs (AMD EPYC, Intel Xeon).", "vibrations by B3LYP-D4 in C-PCM water, in PySCF, 4 runs (3 to 13 atoms): 7 to 191 s each on 4 vCPUs (AMD EPYC).", "relaxation of the lowest candidates by B3LYP-D4 in C-PCM water, in PySCF (24 atoms): 288 s on 8 vCPUs (Intel Xeon).", "vibrations by B3LYP-D4 in C-PCM water, in PySCF (24 atoms): 399 s on 16 vCPUs (AMD EPYC).", "search by a learned potential (OrbMol-v2) plus a model of solvation, 2 runs (3 to 4 atoms): 10 to 14 s each on 4 vCPUs (AMD EPYC).", "def2-TZVPD single points in PySCF, in four functionals in SMD water, and in ωB97M-V also in C-PCM and a vacuum, 7 runs (37 atoms): 705 to 1,050 s each on 8 vCPUs (AMD EPYC, Intel Xeon).", "def2-TZVPD single points in PySCF, in four functionals in SMD water, and in ωB97M-V also in C-PCM and a vacuum, 5 runs (3 to 24 atoms): 14 to 461 s each on 4 vCPUs (AMD EPYC)."]}